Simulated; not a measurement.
{"formula": "AlTaO4", "space_group": "I4_1md", "property": "point defect", "of": {"defect": "Fe on Ta's site"}, "method": {"name": "r²SCAN supercell at one k-point, searched from several starting structures in PBEsol, relaxed in VASP, given its energies by single points in our DFT code, corrected for its size, and set against HSE06's band edges", "program": "VASP 6.6.1 for the supercells' structures, with our DFT code for their energies, our DFT code for the band edges and the permittivity, and pydefect 0.10.1 for the correction", "known_error": "Twenty-nine levels of Ti to Cu, nearly all in tetrahedral semiconductors, were 0.2 eV from measured ones on average, but both in gaps of over 3.5 eV were 0.8 too high; formation energies were 0.5 eV off for Schottky and Frenkel pairs, nearly all in halides, and a like calculation of neutral oxygen vacancies was 0.8 eV off. All those tests but the oxygen vacancies' had VASP's energies for the supercells, and not our DFT code's. The cells weren't relaxed again in our DFT code, which would usually change the energies only slightly. A capture's relaxation and emission peak are more sensitive to that."}, "notes": ["Charges from +1 to −3 were calculated, in a supercell of 96 atoms whose images lie 10.9 Å apart. There, at one mean-value k-point, away from Γ, VASP relaxed 24 defect structures with PBEsol, and then, with r²SCAN, the best at each charge that the defect held. A relaxation stops, often at its first step in the second functional, once it is predicted to gain under 4 meV more in the first or 8 meV in the second, and that gain is counted. One that runs out of steps may have up to 50 meV left. The size correction (after Kumagai and Oba) uses a static permittivity of 18 to 35 by axis.", "The remaining notes are on the crystal's structure and ground state.", "In a wide-gap oxide of Ti, V, Nb, Ta, Mo or W, the gap in r²SCAN is typically 0 to 15% below the measured edge of absorption, by our tests."], "structure": {"cell": {"a": 6.468, "c": 5.914}, "sites": [["Al", "4a", 0, 0, 0], ["Ta", "4a", 0, 0, 0.4895], ["O", "8b", 0, 0.1941, 0.7623], ["O", "8b", 0, 0.1997, 0.2486]], "relaxed_in": "r²SCAN", "starting_structure": "a calculated one from the Alexandria database"}, "values": {"host_band_gap_eV": 4.28, "stable_charges": [0, -1, -2, -3], "transition_levels": [{"charges": "0/-1", "above_valence_band_eV": 1.48, "below_conduction_band_eV": 2.8}, {"charges": "-1/-2", "above_valence_band_eV": 1.88, "below_conduction_band_eV": 2.39}, {"charges": "-2/-3", "above_valence_band_eV": 4.16, "below_conduction_band_eV": 0.12}], "formation_energy_with_fermi_level_at_valence_band_top_eV": {"+1": 1.97, "0": 1.89, "-1": 3.37, "-2": 5.25, "-3": 9.41}, "formation_energy_with_fermi_level_in_mid_gap_eV": 0.97, "growth_for_these_energies": {"favours_the_defect": "most", "chemical_potentials_from_elements_at_0_K_eV": {"Fe": -2.57, "Ta": -8.07}, "in_equilibrium_with": ["the phases into which the crystal would decompose, in its place", "O₂ gas at 1000 K and 1 bar", "solid Ta₂O₅ (structure by analogy)", "solid Fe₂O₃ from the Materials Project"]}, "unpaired_electrons": {"0": 3, "-1": null, "-2": 5, "-3": 4}, "capture_of_a_carrier": {"charge_before": -1, "captures": "electron", "zero_phonon_line_eV": 2.39, "relaxation_energy_eV": null, "mean_phonon_energy_meV": null, "huang_rhys_factor": null, "classical_barrier_to_nonradiative_capture_eV": null, "emission_peak_if_radiative_eV": null, "emission_width_at_300_K_eV": null}}, "ground_state": {"method": "r²SCAN", "program": "our DFT code", "energy_above_hull_meV_per_atom": 42, "magnetic_order": "none"}, "notes_on_the_results": {"notes": ["Aligned by the mean electrostatic potential, HSE06's valence-band top lies 0.77 eV below r²SCAN's, and its conduction-band bottom 0.31 eV above r²SCAN's, whose gap is 3.19 eV with the supercell's settings. These values leave out spin–orbit coupling, which narrows the ground state's gap by 0.03 eV. Unless it is said below, a deep level stays put while those edges move, so its depth changes by that edge's shift.", "The formation energies and levels are from single points in our DFT code with r²SCAN, at the same k-point, on the structures that VASP relaxed: the perfect cell's and the defect's at charges of +1, 0, −1, −2 and −3. The elements' energies are our DFT code's too, as the chemical potentials are. The structures, the spins, the orbitals that decide which states count and the relaxation that follows a capture are VASP's. So are r²SCAN's own gap and band edges above, and the energy by which the perfect crystal traps a carrier, which therefore compares only roughly with the energies here.", "No positive state was found to be stable in the gap (though the crossing (+1/0) lies only 0.08 eV inside the valence band).", "At a charge of −3, with four unpaired electrons and 91% of the atoms' spin on one Fe, it has 6 O at 2.03 to 2.13 Å, where Ta had 6 O at 1.92 to 2.04 Å. At a charge of −2, with five unpaired electrons and 85% of the atoms' spin on one Fe, it has 6 O at 1.94 to 2.11 Å, where Ta had 6 O at 1.92 to 2.04 Å. At a charge of −1, with four unpaired electrons and 88% of the atoms' spin on one Fe, it has 6 O at 1.84 to 2.03 Å, where Ta had 6 O at 1.92 to 2.04 Å. At a charge of 0, with three unpaired electrons and 85% of the atoms' spin on one Fe, it has 6 O at 1.82 to 1.92 Å, where Ta had 6 O at 1.92 to 2.04 Å.", "These energies put the crystal 14 meV per atom above its competing phases of other formulas, which is within the functional's error, so it is taken as level with them, which narrows the chemical potentials' range or fixes them.", "At a charge of −1 the defect can capture an electron from the conduction-band bottom, which frees 2.39 eV. The energy that the atoms then give to phonons is too sensitive to the small forces that were left on the initial structure, so it isn't given, and nor is what follows from it. Any error in HSE06's gap passes into these energies. Transitions within Fe's own d or f shells weren't calculated. The electron is taken from its band's edge, though by this method it first traps itself in this crystal, by 0.26 eV, which would lower the zero-phonon line by as much.", "At a charge of 0 at least one starting structure didn't settle, or rearranged the whole cell, and is left out. Where Fe has a partly filled d or f shell, its levels are less sure, since r²SCAN misplaces such a shell. The spin isn't settled, since with two unpaired electrons the charge of −1 lies only about 0.12 eV higher than with four. That near the conduction-band bottom, and at so high a charge, (−2/−3) may not lie in the gap at all, given the error of the correction for the cell's size.", "O₂ is taken as no richer than at 1000 K and 1 bar, and all else is at 0 K. With the Fermi level less than 1.65 eV below the conduction-band bottom its energy is below zero, so it would form until it had pushed the Fermi level back.", "At a charge of +1, where it isn't stable, the last carriers may be the band's own, which only so small a cell holds near the defect. The level (−2/−3) lies inside r²SCAN's own conduction band, and would leave the gap if it moved with that edge to HSE06's. By this method, the last electron at a charge of −3 is bound hardly more deeply, if at all, than one that traps itself in the perfect crystal, which gains 0.26 eV with its self-interaction avoided. So it may belong or pass to the host, and that charge may not be stable. Only the nearest neighbours are listed, so longer bonds may be left out. In such a compound of Ta, HSE06's gap may be too wide as well as too narrow, and the levels' depths err with it. The edges' error also passes into the formation energies of charged states, and of those with a shallow or localised carrier.", "The remaining notes are on the crystal's structure and ground state.", "The crystal lies 42 meV per atom above another structure of this formula, a measured one (COD 9004254) in space group Pbcn."]}, "run_times": {"this_property": ["Our DFT code, r²SCAN single point (12 atoms, 72 k-points): 15 s on 4 vCPUs (Intel Xeon).", "Our DFT code, HSE06 single point (12 atoms, 45 k-points): 11 s on 16 vCPUs (AMD EPYC).", "Our DFT code, r²SCAN single point with band energies (12 atoms, 192 k-points, bands at 4 k-points): 7 s on 4 vCPUs (Intel Xeon).", "Our DFT code, r²SCAN DFPT Γ-point phonons, permittivity and Born charges with their ground state (12 atoms, 72 k-points, further k-points of its own for the field's response): 22 s on 16 vCPUs (AMD EPYC).", "pydefect, finite-size charge corrections, 26 runs: 2 to 4 s each on 4 vCPUs, summing to 67 s.", "Our DFT code, r²SCAN single point, 6 runs (96 atoms, 1 k-point): from 19 s to 3.8 min (spin-polarised, charged cell) on 4 vCPUs (Intel Xeon), summing to 10 min.", "Its runs, timed or not, include those on the perfect crystal, and any on an element, but not those behind its hull of competing phases."]}}